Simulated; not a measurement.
{"formula": "KPbDyBr6", "space_group": "P-31c", "property": "refractive index and optical absorption", "method": {"name": "r²SCAN+rVV10 by independent particles, moved to HSE06's gap, without excitons, local fields, phonons or spin–orbit coupling", "program": "our DFT code", "known_error": "We have no test with 4f electrons held in the core, and in our tests on 54 other crystals with direct gaps over 1.2 eV, it missed the refractive index measured below the gap by 3% on average."}, "notes": ["If p, d or f levels of Pb form a band edge, spin–orbit coupling mixes them, which can brighten a weak or forbidden transition, though not one that parity forbids. The 4f electrons of Dy are held in the core, so every transition from or to them is missing, and the real crystal can absorb light below these onsets.", "The onsets share the error of HSE06's gap. In our tests on ten halides of Tl or Pb, HSE06 without spin–orbit coupling missed the measured gap by 0.3 eV on average, either way.", "In our tests on five halides of Tl or Pb, HSE06's gap with the coupling was 0.4 to 1.0 eV narrower than the measured one.", "Coordinates of k are in the reciprocal axes of the conventional cell.", "The remaining notes are on the crystal's structure and ground state.", "Dy is calculated as trivalent, with its 4f electrons held in the core, so their moment and levels are left out. Its PAW file is pslibrary's, regenerated with an added f projector that was set by agreement with VASP.", "The gap in r²SCAN+rVV10 is usually too narrow, but the 4f levels that are left out, above all Pr's and Tb's, can really lie inside a wide gap, and make the real one narrower still.", "With spin–orbit coupling a gap in r²SCAN+rVV10 is usually too narrow, so it needn't be nearer the real one than the gap without.", "The ground state's values with spin–orbit coupling are our DFT code's without it, plus the changes that VASP finds in r²SCAN, since our DFT code can't add it with our PAW files that hold 4f electrons in the core."], "caution": "Some of these results are doubtful; see the notes after them.", "values": {"refractive_index_at_long_wavelengths": 1.88, "electronic_permittivity": 3.55, "refractive_index_at_589_nm": 1.94, "refractive_index_at_589_nm_by_polarisation": {"across c": 1.96, "along c": 1.9}, "birefringence_at_long_wavelengths": 0.05, "birefringence_at_589_nm": 0.059, "abbe_number": 22, "onset_of_direct_absorption_at_1_per_μm_eV": 5.12, "onset_above_band_gap_eV": 0.12, "onset_of_direct_absorption_at_10_per_μm_eV": 5.14, "direct_absorption_at_589_nm_per_μm": 0, "efficiency_of_an_ideal_solar_cell_0.5_μm_thick_by_direct_absorption_percent": 0.0}, "structure": {"cell": {"a": 7.532, "c": 13.383}, "sites": [["K", "2b", 0, 0, 0], ["Pb", "2c", "1/3", "2/3", 0.25], ["Dy", "2d", "2/3", "1/3", 0.25], ["Br", "12i", 0.0229, 0.3749, 0.6285]], "relaxed_in": "r²SCAN+rVV10", "starting_structure": "a calculated one from the Alexandria database"}, "ground_state": {"method": "r²SCAN+rVV10", "program": "our DFT code", "energy_above_hull_meV_per_atom": 27, "magnetic_order_without_4f_moments": "none"}, "notes_on_the_results": {"notes": ["Every transition is moved up by 0.53 eV, which makes the least direct gap 5.12 eV, as in HSE06. The band gap in HSE06 is 5.00 eV, and without phonons nothing is absorbed between the two.", "The transition across r²SCAN+rVV10's least direct gap, at a point near k = (0.25, −0.12, 0.05), is weak: its Kane energy 2|p|²/m is 0.03 eV, as a mean over polarisations (0.04 across c and 0.00 along c). The first transition at that point whose mean Kane energy is 1 eV or more lies 0.12 eV higher. But absorption is strong just above that gap, so the transition across the least direct gap doesn't describe the edge.", "Up to 12 eV, the mean ε₂, smoothed by 0.1 eV, has peaks of 7.6 at 5.3 eV, 6.6 at 6.4 eV, 3.5 at 8.3 eV and 3.3 at 9.1 eV.", "Spin–orbit coupling, which is left out, narrows the least direct gap by an estimated 0.84 eV, and may move the onsets by as much.", "The remaining notes are on the crystal's structure and ground state.", "The ground state's band edges weren't searched for again with spin–orbit coupling, so its gap with that may be too wide."]}, "run_times": {"this_property": ["Our DFT code, HSE06 single point with band energies (18 atoms, 12 k-points, bands at 5 k-points): 3.7 min on 16 vCPUs (Intel Xeon).", "Our DFT code, r²SCAN+rVV10 single point with independent-particle optics (18 atoms, 48 k-points, 197 bands, k·p interpolation between the k-points): 2.4 min on 4 vCPUs (Intel Xeon).", "Our DFT code, r²SCAN+rVV10 single point with independent-particle optics (18 atoms, 48 k-points, 1 k-point for the optics, 69 empty bands): 74 s on 4 vCPUs (Intel Xeon).", "Together these used 74 vCPU-minutes."]}}